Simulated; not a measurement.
{"formula": "Fr3Ca2H7", "space_group": "I4/mmm", "property": "band gap under pressure", "method": {"name": "r²SCAN, from cells of slightly less and more volume with the shape and atoms relaxed, at 0 K", "program": "dft", "known_error": "In our tests of r²SCAN on nine mostly stiff crystals without moments, the gap's dE/d ln V was on average 1.0 eV from the measured one and its dE/dP 7 meV per GPa, though a soft crystal's error per GPa can be many times that."}, "notes": ["The slopes leave out spin–orbit coupling, which can change them.", "The remaining notes are on the crystal's structure and ground state.", "Nearly all the compounds of Fr from which the hull is built are copies of like elements' compounds, so a missing competing phase is likelier than usual.", "The gap in r²SCAN is typically 20 to 30% too narrow, by our tests."], "caution": "Some of these results are doubtful; see the notes after them.", "values": {"gap_slope_with_pressure_meV_per_GPa": -46.9, "gap_slope_with_log_volume_eV": 0.87, "least_direct_gap_slope_with_log_volume_eV": 0.87, "hydrostatic_bulk_modulus_GPa": 18.5}, "structure": {"cell": {"a": 4.635, "c": 25.141}, "sites": [["Fr", "2a", 0, 0, 0], ["Fr", "4e", 0, 0, 0.1867], ["Ca", "4e", 0, 0, 0.4073], ["H", "2b", 0, 0, 0.5], ["H", "4e", 0, 0, 0.3165], ["H", "8g", 0, 0.5, 0.0936]], "relaxed_in": "r²SCAN", "starting_structure": "a guess, made by putting other elements into another crystal's structure, with its cell estimated from like compounds, by learned potentials and a fit to DFT's volumes"}, "ground_state": {"method": "r²SCAN", "program": "dft", "energy_above_hull_meV_per_atom": 5, "band_gap_eV": 3.17, "band_gap_with_spin_orbit_eV": 3.14, "magnetic_order": "none"}, "notes_on_the_results": {"notes": ["With 2% less and more volume (steps of 0.02 in ln V), and the shape and atoms relaxed, the pressure changes by +0.39 and −0.35 GPa, which is a bulk modulus of 18.5 GPa. Each 1% of volume changes a by 0.30% and c by 0.39%.", "The r²SCAN gap changes by −18 meV when squeezed and by +16 meV when stretched, so dE/d ln V is 0.87 eV and dE/dP is −46.9 meV per GPa.", "The gap stays direct, so the least direct gap has nearly the same slope.", "A slope of under 1 eV in the volume is within the method's error, so even its sign is unsure."]}, "run_times": {"this_property": ["r²SCAN relaxation in a fixed cell, 5 runs (12 atoms, 128 k-points): from 9 s to 46 s (both of those: 3 steps) on 16 vCPUs (Intel Xeon), summing to 1.7 min.", "r²SCAN single point with band energies, 3 runs (12 atoms, 49 k-points, bands at 27 k-points): 19 to 20 s each on 4 vCPUs (Intel Xeon), summing to 58 s.", "Together these used 31 vCPU-minutes."]}}